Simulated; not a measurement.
{"formula": "CeIn3", "space_group": "Pm-3m", "property": "surface energy and work function", "of": {"face": "(1 1 0)", "terminations": ["2 In, with CeIn at 1.66 Å beneath it as cut", "CeIn, with 2 In at 1.66 Å beneath it as cut"]}, "method": {"name": "r²SCAN on a slab", "program": "dft", "known_error": "In our r²SCAN tests on four faces of Fe and Ni, work functions were 0.25 to 1.0 eV too low, and Fe's mean surface energy matched measurement; other magnets' are untested."}, "notes": ["Its f electrons can settle in other orbitals than the crystal's, which isn't checked directly. In our tests that moved a metal's surface energy by about 0.1 J/m², and made an oxide's far too high.", "The surface stress is rough: in our test on one face of a metal, it went from 0.8 to 1.9 N/m with the mesh and the thickness.", "The moments are sizes, for each element's outermost atoms, however deep those lie. Each is within a sphere whose radius is about 0.4 of its atom's shortest bond, so a change in that bond at the face changes the value by that alone.", "The cut breaks 19.2 Ce–In (3.32 Å) and 19.2 In–In (3.32 Å) bonds per nm², for the two new faces together.", "The slab's two sides differ, so its energy and stress are their means, and any pair of numbers is in the order of the terminations.", "The slab is bare and stoichiometric. A learned potential (PET-OMat) chose its cut and starting positions, from which r²SCAN relaxed it, with its middle held. A reconstruction may have been missed, and no other thickness was tried.", "The remaining notes are on the crystal's structure and ground state.", "r²SCAN leaves the 4f electron of trivalent Ce at the Fermi level, which can make an insulator a metal. A partly filled 4f shell has several states in r²SCAN, and a calculation can end in one that is up to 0.1 eV per atom above the lowest.", "r²SCAN can give a metal moments that are too large, or that the real one lacks, and can choose the wrong order."], "caution": "Some of these results are doubtful; see the notes after them.", "values": {"mean_surface_energy_J_per_m2": 0.89, "work_function_eV": [3.98, 3.01], "mean_tensile_surface_stress_averaged_over_directions_N_per_m": 0.5, "outer_atoms_move_out_from_slab_middle_A": [{"In": -0.16}, {"Ce": 0.01, "In": 0.03}], "moment_within_spheres_of_topmost_atoms_μB": [{"Ce": 0.99}, {"Ce": 1.11}], "their_moment_within_spheres_in_the_crystal_μB": [{"Ce": 0.96}, {"Ce": 0.96}]}, "structure": {"cell": {"a": 4.697}, "sites": [["Ce", "1a", 0, 0, 0], ["In", "3c", 0, 0.5, 0.5]], "relaxed_in": "r²SCAN", "starting_structure": "a measured one from the Crystallography Open Database", "slab": {"atoms": 16, "thickness_A": 13.3, "surface_cell": {"a": 4.71, "b": 6.63, "gamma": 90.0}}}, "ground_state": {"method": "r²SCAN", "program": "dft", "energy_above_hull_meV_per_atom": 0, "magnetic_order": "antiferromagnetic"}, "notes_on_the_results": {"notes": ["The slab was started in the crystal's magnetic order, and no other was tried, but the spins of some Ce atoms near a face turned over.", "Another cut of this face, which the learned potential puts about as low or lower, wasn't calculated to the end or failed a check.", "The remaining notes are on the crystal's structure and ground state.", "Learned potentials relaxed some other structures of this formula and put them higher, and DFT didn't calculate them, so one may still be lower.", "In its magnetic order, a distortion strains the crystal by up to 0.3%, which is averaged out in the structure that is given."]}, "run_times": {"this_property": ["The learned potential PET-OMat, first guess at the structure, which DFT may not use (8 atoms): 9 s on 4 vCPUs (AMD EPYC).", "The learned potential PET-OMat, screening and relaxations of candidate slabs, 3 runs (at most 96 atoms): from 23 s (1 face) to 53 s (9 faces) on 16 vCPUs, summing to 1.8 min.", "r²SCAN relaxation in a fixed cell, 4 runs (spin-polarised, cell with vacuum): from 11 min (24 atoms, 36 k-points, 4 steps) to 32 min (16 atoms, 48 k-points, 4 steps) on 16 vCPUs (AMD EPYC), summing to 77 min.", "r²SCAN relaxation in a fixed cell (32 atoms, 24 k-points, spin-polarised, cell with vacuum, 5 steps): 1.7 h on 32 vCPUs (AMD EPYC).", "r²SCAN single point, with its SCF unconverged, 2 runs (32 atoms, spin-polarised, cell with vacuum): 16 min (45 k-points) and 48 min (54 k-points) on 16 vCPUs (AMD EPYC).", "r²SCAN single point, 3 runs (32 atoms, spin-polarised, cell with vacuum): from 64 min to 2.5 h (both of those: 54 k-points) on 32 vCPUs (Intel Xeon), summing to 4.8 h.", "r²SCAN single point, 6 runs (spin-polarised): from 57 s (8 atoms, 1,134 k-points) to 53 min (24 atoms, 81 k-points, cell with vacuum) on 16 vCPUs (AMD EPYC), summing to 71 min.", "r²SCAN relaxation in a fixed cell, with its SCF unconverged, 2 runs (spin-polarised, cell with vacuum): 7.5 min (16 atoms, 48 k-points) and 30 min (32 atoms, 24 k-points) on 16 vCPUs (AMD EPYC).", "r²SCAN single point, stopped by an error (32 atoms, 54 k-points, spin-polarised, cell with vacuum): 25 min on 16 vCPUs (AMD EPYC).", "Together these used 281 vCPU-hours.", "These runs were for 5 cuts of its faces together."]}}